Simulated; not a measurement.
{"formula": "Fr2Au2P2Se6", "space_group": "C2/m", "property": "relaxed structure and formation energy", "method": {"name": "r²SCAN+rVV10", "program": "dft", "known_error": "On compounds with a large volume per atom in our tests, it missed measured formation enthalpies by 0.06 eV per atom and volumes by 1.7% on average."}, "notes": ["A learned potential took the relaxation's first steps, and DFT finished it. No distortion of lower symmetry was looked for, except any that an order of spins or orbitals brings, so the crystal may be unstable against one.", "The values with spin–orbit coupling rest on a further run, with no atom moved. All the others leave it out.", "The hull is built from a list of measured and predicted phases of these elements, in the same method. Most of those were relaxed by a learned potential and then loosely by DFT, which in a few left the potential's cell as it was.", "A label such as Se1 counts that element's sites, in the structure's order.", "Our list of phases has no other structure of this formula, so none was compared.", "Nearly all the compounds of Fr from which the hull is built are copies of like elements' compounds, so a missing competing phase is likelier than usual.", "Francium has no stable isotope, so this crystal is radioactive.", "The gap in r²SCAN+rVV10 is typically 20 to 30% too narrow, by our tests."], "structure": {"cell": {"a": 12.886, "b": 7.52, "c": 8.218, "beta": 111.84}, "sites": [["Fr", "4i", 0.2059, 0, 0.7452], ["Au", "4g", 0, 0.259, 0], ["P", "4i", 0.4718, 0, 0.3518], ["Se", "4i", 0.2935, 0, 0.2345], ["Se", "8j", 0.0589, 0.2538, 0.3149]], "relaxed_in": "r²SCAN+rVV10", "before_relaxation": {"source": "a guess, made by putting other elements into another crystal's structure, with its cell estimated from like compounds, by learned potentials and a fit to DFT's volumes", "space_group": "C2/m", "cell": {"a": 13.287, "b": 7.658, "c": 8.267, "beta": 110.11}, "sites": [["Fr", "4i", 0.2035, 0, 0.7442], ["Au", "4g", 0, 0.2654, 0], ["P", "4i", 0.4755, 0, 0.3534], ["Se", "4i", 0.3033, 0, 0.2372], ["Se", "8j", 0.0597, 0.2556, 0.3134]]}}, "values": {"formation_energy_eV_per_atom": -0.566, "energy_above_hull_meV_per_atom": 0, "band_gap_eV": 1.32, "gap_is_direct": true, "least_direct_gap_eV": 1.32, "density_g_per_cm3": 6.18, "volume_Å3_per_atom": 30.8, "magnetic_order": "none", "formation_energy_with_spin_orbit_eV_per_atom": -0.558, "band_gap_with_spin_orbit_eV": 1.3, "least_direct_gap_with_spin_orbit_eV": 1.3, "dimensions_of_bonding": 3, "is_polar": false, "nearest_neighbours_Å": {"P–Se": 2.14, "Au–Se": 2.41, "Fr–Se": 3.74}, "neighbours": {"Fr": "9 Se at 3.74 to 3.84 Å", "Au": "2 Se at 2.41 Å (178° apart)", "P": "3 Se (1 at 2.14 and 2 at 2.24 Å) and 1 P at 2.27 Å", "Se1": "1 P at 2.14 Å and 3 Fr (1 at 3.75 and 2 at 3.76 Å)", "Se2": "1 P at 2.24 Å, 1 Au at 2.41 Å (P–Se–Au 99°) and 3 Fr (1 at 3.74, 1 at 3.78 and 1 at 3.84 Å)"}, "shortest_distances_of_other_pairs_Å": {"Au–Au": 3.62}, "lowest_mixture_of_other_formulas": [{"formula": "Fr5P5Se12", "space_group": "P-4", "share_of_atoms": 0.733, "formation_energy_eV_per_atom": -0.718, "structure_is_by_analogy": true}, {"formula": "AuSe", "space_group": "C2/m", "share_of_atoms": 0.2, "formation_energy_eV_per_atom": -0.088, "structure_is_from": "the Materials Project"}, {"formula": "Au", "share_of_atoms": 0.067}], "energy_above_that_mixture_meV_per_atom": -22}, "notes_on_the_results": {"notes": ["The formation energy is relative to bcc Fr (a calculated form, as the solid has never been made), fcc Au, black P (measured enthalpies usually start from red P or else from white P, which lies higher) and trigonal Se.", "The relaxed crystal is itself among the listed phases, one built by analogy with a form of CsAuPSe₃.", "No moments survive from a start with parallel spins.", "The band gap is direct, at the zone-boundary point k = (0, 0, 0.5). Here k is in the reciprocal axes of the conventional cell."]}, "run_times": {"relaxation_and_ground_state": ["The learned potential PET-MAD, first guess at the structure, which DFT may not use (12 atoms): 12 s on 4 vCPUs (AMD EPYC).", "r²SCAN+rVV10 single point, 2 runs (12 atoms, 24 k-points): 29 s and 72 s (spin-polarised) on 4 vCPUs (Intel Xeon).", "r²SCAN+rVV10 single point (12 atoms, 100 k-points): 10 s on 16 vCPUs (AMD EPYC).", "r²SCAN+rVV10 relaxation, 2 runs (12 atoms, 24 k-points): 24 s (2 steps) and 1.7 min (13 steps) on 16 vCPUs.", "r²SCAN+rVV10 single point with band energies (12 atoms, 24 k-points, bands at 60 k-points): 11 s on 16 vCPUs (AMD EPYC).", "r²SCAN+rVV10 single point with band energies (12 atoms, 24 k-points, bands at 12 k-points): 31 s on 4 vCPUs (AMD EPYC).", "r²SCAN+rVV10+SOC single point with band energies (12 atoms, 24 k-points, bands at 10 k-points): 38 s on 16 vCPUs (AMD EPYC).", "Together these used 58 vCPU-minutes."]}}